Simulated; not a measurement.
{"formula": "Rb2Tl2Se2S", "space_group": "C2/m", "property": "orbital make-up of the electronic states", "method": {"name": "r²SCAN+rVV10, with Löwdin's projections of the states", "program": "our DFT code", "known_error": "In our tests on 61 crystals, our DFT code and VASP agreed within 0.05 eV on a centre and 1 point on a share nine times in ten, but another choice of orbitals often changes a share by 10 to 60% of itself, and typically moves a centre by 0.1 eV, or by 0.3 for an early metal's d and 0.7 for a metal's p."}, "notes": ["Our DFT code projects the states on free atoms' orbitals, made orthogonal by Löwdin's method, and our own script averages over energy, so counts and shares are approximate.", "A shell's centre is the mean energy of the middle 80% of its filled states, over all its element's atoms, and its marks are the means around their 10% and 90% points. Its count includes its share of the bonds, so a formally empty shell has one too.", "Energies are from the valence-band top, and states are counted down to −17 eV. A shell may have gaps between its marks, so its centre is a mean and needn't be a level. Weight in a distant band can pull a mark far out, and the centre too.", "The shares of the highest filled and the lowest empty state are means over any states that are degenerate with them. Those within 0.3 eV can differ, since a flatter band nearby can outweigh that state.", "The rest of the states lies in shells that aren't named, such as most elements' outer s, or in no orbital, as between the atoms. Most metals' empty p shells aren't projected on, so their neighbours' counts and shares take in part of that weight.", "These states are calculated without spin–orbit coupling, which would split Rb 4p, Se 4p and Tl 6p."], "caution": "The crystal's structure or ground state is in some doubt; see the notes after the results.", "structure": {"cell": {"a": 15.14, "b": 4.353, "c": 8.549, "beta": 121.61}, "sites": [["Rb", "4i", 0.4589, 0, 0.2421], ["Tl", "4i", 0.1936, 0, 0.2814], ["Se", "4i", 0.1613, 0, 0.5971], ["S", "2a", 0, 0, 0]], "relaxed_in": "r²SCAN+rVV10", "starting_structure": "a calculated one from the Alexandria database"}, "values": {"filled_shells": {"Rb 4p": {"electrons_per_atom": 6.0, "centre_eV": -11.28, "lower_mark_eV": -11.5, "upper_mark_eV": -10.9}, "Tl 6s": {"electrons_per_atom": 1.6, "centre_eV": -5.39, "lower_mark_eV": -8.3, "upper_mark_eV": -0.6}, "Tl 6p": {"electrons_per_atom": 1.3, "centre_eV": null, "lower_mark_eV": null, "upper_mark_eV": -1.6}, "Se 4p": {"electrons_per_atom": 4.7, "centre_eV": -2.09, "lower_mark_eV": -4.6, "upper_mark_eV": -0.7}, "S 3p": {"electrons_per_atom": 4.8, "centre_eV": -2.04, "lower_mark_eV": -4.8, "upper_mark_eV": -1.3}}, "shares_within_0.3_eV_of_the_valence_band_top_percent": {"Se 4p": 65, "Tl 6s": 24, "Tl 6p": 4, "S 3p": 1, "the rest": 6}, "shares_within_0.3_eV_of_the_conduction_band_bottom_percent": {"Se 4p": 35, "Tl 6s": 30, "S 3p": 15, "Tl 6p": 9, "the rest": 12}, "shares_of_the_highest_filled_state_percent": {"Se 4p": 69, "Tl 6s": 25, "Tl 6p": 2, "the rest": 4}, "shares_of_the_lowest_empty_state_percent": {"Tl 6s": 29, "Se 4p": 28, "S 3p": 16, "Tl 6p": 9, "the rest": 18}}, "ground_state": {"method": "r²SCAN+rVV10", "program": "our DFT code", "energy_above_hull_meV_per_atom": 59, "magnetic_order": "none"}, "notes_on_the_results": {"notes": ["Part of Tl 6p lies far down, among the s bands, which pull its lower mark down to −12.9 eV, and can pull its centre too, which comes out at −4.66 eV, so neither is given as a value.", "The highest energy at which Rb 4p holds most of the states is −11.07 eV, with no empty range between that and the next filled states.", "The remaining notes are on the crystal's structure and ground state.", "In r²SCAN+rVV10, a gap as narrow as this crystal's is often half the real one, or less."]}, "run_times": {"this_property": ["Our DFT code, r²SCAN+rVV10 single point with density of states (7 atoms, 8×8×8 k-mesh, 14×14×14 k-mesh for the density of states): 53 s on 16 vCPUs (Intel Xeon)."]}}